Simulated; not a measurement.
{"formula": "La2Fe3CoSi4", "space_group": "P-4m2", "property": "magnetic ground state among collinear orders", "method": {"name": "r²SCAN", "program": "dft", "known_error": "On metals of V to Ni other than oxides and halides in our tests, it told rightly whether a magnet has a net moment or is an antiferromagnet in 82 of 96, made strong magnets' net moments 14% too large on average, and gave moments to 13 of 22 that have no magnetic order. Its competing phases and elements may have used any of our builds. Put on one zero, their energies agreed within 0.13 meV per atom in nine of ten, but about one magnetic run in fifty ended in another state."}, "notes": ["The moments are spins alone, and a site's is that within a sphere whose radius is about 0.4 of its atom's shortest bond.", "A label such as Fe1 counts that element's sites, in the structure's order.", "r²SCAN puts the magnetic metals Cr, Fe and Co too low in energy beside many of their compounds, so one that has been made can seem unstable, most of all where that element is among its competing phases.", "Plain r²SCAN's moments in the antiferromagnetic metals that we tested were about right where the measured ones are large, but 1 to 2 μB too high where those are about 2 μB or less. Plain r²SCAN also gives moments, small or large, to many metals that have no magnetic order."], "caution": "Some of these results are doubtful; see the notes after them.", "values": {"magnetic_order": "antiferromagnetic", "kind_of_order_is_decided_in_this_method": true, "net_moment_μB_per_formula_unit": 0.0, "site_moments_μB": {"Fe1": [2.45, -2.45], "Fe2": [2.41, -2.41], "Fe3": [2.0, -2.0], "Co": [1.17, -1.17]}, "list_of_orders": [{"order": "the ground state's order (spins opposed in half of the Fe1–Fe2 pairs at 2.89 Å, half of the Co–Fe3 pairs at 2.89 Å and half of the Co–Fe1 pairs at 5.04 Å)", "energy_meV_per_magnetic_atom": -89}, {"order": "spins opposed in half of the Fe1–Fe2 pairs at 2.89 Å, half of the Co–Fe3 pairs at 2.89 Å and none of the Co–Fe1 pairs at 5.04 Å", "energy_meV_per_magnetic_atom": -87}, {"order": "spins opposed in all of the Fe1–Fe2 pairs at 2.89 Å, all of the Co–Fe3 pairs at 2.89 Å and none of the Co–Fe1 pairs at 5.04 Å", "energy_meV_per_magnetic_atom": -58}, {"order": "Co opposed to Fe (spins opposed in none of the Fe1–Fe2 pairs at 2.89 Å, all of the Co–Fe3 pairs at 2.89 Å and all of the Co–Fe1 pairs at 5.04 Å)", "energy_meV_per_magnetic_atom": -41}, {"order": "parallel spins (0.9 μB on Co)", "energy_meV_per_magnetic_atom": 0}]}, "structure": {"cell": {"a": 4.094, "c": 10.074}, "sites": [["La", "2g", 0, 0.5, 0.2527], ["Fe", "1a", 0, 0, 0], ["Fe", "1b", 0.5, 0.5, 0], ["Fe", "1c", 0.5, 0.5, 0.5], ["Co", "1d", 0, 0, 0.5], ["Si", "2g", 0, 0.5, 0.6109], ["Si", "2g", 0, 0.5, 0.8792]], "relaxed_in": "r²SCAN", "starting_structure": "a guess, made by putting other elements into another crystal's structure, and relaxing or resizing it with learned potentials"}, "ground_state": {"method": "r²SCAN", "program": "dft", "energy_above_hull_meV_per_atom": 38}, "notes_on_the_results": {"notes": ["By their coarse meshes of k-points, the list's energies can be several meV off.", "Spins are opposed in half of the Co–Fe3 pairs at 2.89 Å and in half of the Fe1–Fe2 pairs at 2.89 Å. The spins form (111) layers 1.4 Å apart, two up and two down.", "This is the lowest state found from 41 collinear starts. The list's distances and energies, per Fe or Co atom, are from rougher runs with fewer k-points, on one structure close to the final one. With the two compared states relaxed and with the full k-points, this state lies 61 meV per Fe or Co atom below parallel spins. The list leaves out further states, from −42 up.", "In its magnetic order, a distortion strains the crystal by up to 1.0%, which is averaged out in the structure that is given."]}}